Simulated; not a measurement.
{"material": "amorphous SiO₂/largely crystalline HfO₂ with an oxide layer of Po, at 10.9×10¹⁴ cations/cm²", "family": "thinner and thicker dipole layers between amorphous silica and largely crystalline hafnia", "design": {"dopant": "Po", "codopant": null, "share": 50, "cations": 12}, "added_cations_1e14_per_cm2": {"Po": 10.88}, "method": "Learned potentials made this structure. NEP89 quenched the two films, and PET-MAD relaxed them, and then, with every mass set to 25 u, melted the middle of the stack at 5000 K, held it at 3200 K for 4.5 ps, cooled it to 1400 K in 9 ps and then to 100 K, and relaxed it. r²SCAN at 500 eV (PAW, Γ point, dipole correction) then relaxed it for up to 12 steps, towards 0.12 eV/Å. Atoms tagged 0 stayed where the potentials put them, and those tagged 2 moved as one body. The undoped stacks' and crystalline oxides' values were calculated beforehand in the DFT code, with the same PAW files. A threshold shift is the vacuum step of a blank, which is the same stack with a layer of HfO₂, less this stack's. The blank's layer has as many cations as this one. What HSE06 adds to the blank is taken from a blank with eight. No cell was tested for whether bonds still join the silica to the hafnia.", "check_against_measurements": "At this dose the method failed its check. With La, Al and Y, mean shifts from the blank were 0.37 V off, where predicting no shift gives 0.29, though the three came out in the measured order. From the stack with no layer, which wasn't the check's zero, they were 0.20 V off. The measured values were interpolated or scaled from other doses, and the other elements and quantities are unchecked at this one. No measured shift was compared for Po.", "limits": "There is no silicon channel, gate metal or fixed charge, and the layer was put at the interface by hand. The potentials have no explicit long-range electrostatics. PET-MAD's energies favour large dipoles more than r²SCAN's do, so it probably exaggerates differences between layers. The slab's free faces can set its gap. The melt's height is fixed by an assumed volume for each oxide, which the added thickness mostly repeats.", "note": "This is one small glass. Its step scatters from glass to glass by 0.6 to 1.2 V, depending on the layer, so only the mean of many is a prediction. A state's shares are as the DFT code divides it among the atoms, and another division would give other shares.", "zero_of_the_shifts": "The blank only adds HfO₂ to HfO₂, which should shift nothing, yet its vacuum step lies 0.41 ± 0.05 V from that of the stack with no layer, for an unknown cause. So the zero of these shifts is unsure by about that much, and those from the blank were mostly more negative than the measured ones.", "threshold_shift_of_all_cells_V": {"mean": -0.994, "standard_error": 0.062, "cells": 125, "mean_from_the_stack_with_no_layer": -0.578}, "r2SCAN": {"vacuum_step_hafnia_less_silica_eV": -1.377, "slab_gap_eV": 2.981, "highest_filled_state_shares": {"O": 0.95, "Si": 0.0, "Hf": 0.04, "Po": 0.0}, "lowest_empty_state_shares": {"O": 0.48, "Si": 0.0, "Hf": 0.01, "Po": 0.51}, "threshold_shift_V": -0.172, "largest_force_left_eV_per_angstrom": 1.112, "dopants": {"Po": {"effective_coordination_number": 4.05, "oxygen_bond_angstrom": 2.11, "share_of_its_oxygens_on_Si": 0.18, "share_of_its_oxygens_on_Hf": 0.5}}, "Si_O_Si_bridges": 45, "oxygens_on_one_Si": 7, "O_O_bonds": 0}, "structure_from_the_learned_potentials": {"cell_angstrom": [10.5, 10.5, 31.0], "elements": "O Si O Si O O O Si O O Si Si O O Si Si O Si O Si O O O O O O Si O O Si Si O Si O O O O O O O O O Si O Si Si Si Si O O O O O O O O Si Si O O O O Si Si O O Si O O O O Si O O Hf O Hf O O O O O O O Hf Hf O Hf O O O O O O O O O O O Hf O Hf O O O Hf Hf O Hf O Hf O O O O Hf O O O O O Hf Hf Hf O Hf O Hf O O O O O Hf Hf O Hf Hf Hf O Hf O Hf O O Po O Po Po O O O O O O O Po O O O O O O Po O Po Po Po Po O O O Po O Po O O O O Po", "tags": "100110101110011100010110001110011100100000011001011110001000101100111110121121111111111222122111222222212111222122212121222111112221211222211122111111111111111111111111111111111111", "positions_angstrom": [[5.834, 1.215, 12.344], [8.084, 5.656, 6.548], [2.458, 1.23, 7.744], [0.211, 1.444, 12.201], [4.016, 6.028, 9.849], [4.621, 7.228, 5.453], [2.444, 3.064, 9.786], [8.967, 0.831, 7.132], [3.889, 7.16, 12.142], [5.683, 8.169, 10.421], [2.798, 3.276, 11.347], [7.81, 8.662, 6.749], [7.625, 8.585, 8.382], [9.266, 0.363, 12.424], [3.019, 6.245, 11.116], [6.594, 9.188, 9.523], [8.011, 5.58, 8.176], [2.859, 3.557, 5.715], [8.404, 7.239, 6.221], [8.015, 6.752, 12.096], [5.014, 1.647, 7.19], [3.73, 1.566, 17.054], [9.824, 2.865, 12.169], [6.356, 9.006, 6.117], [0.539, 3.223, 7.912], [4.599, 8.04, 7.916], [5.886, 2.449, 11.297], [9.222, 4.399, 10.147], [8.202, 6.752, 10.482], [5.016, 5.669, 5.867], [3.93, 6.607, 8.342], [7.378, 9.982, 10.712], [1.222, 7.401, 9.151], [2.544, 4.848, 11.777], [9.648, 1.973, 6.183], [4.716, 5.544, 7.445], [0.605, 0.768, 10.705], [10.43, 6.488, 8.9], [6.643, 5.344, 5.783], [5.637, 10.237, 8.706], [2.336, 6.854, 8.1], [2.965, 3.714, 7.326], [6.07, 1.26, 8.337], [7.194, 3.385, 11.653], [4.78, 8.477, 11.735], [10.417, 3.417, 6.394], [4.815, 8.59, 6.387], [0.762, 1.914, 15.202], [9.85, 0.458, 8.426], [9.699, 9.121, 10.511], [5.306, 9.094, 13.179], [1.895, 2.256, 12.2], [1.736, 7.097, 10.658], [3.967, 4.629, 5.12], [7.546, 1.38, 7.69], [0.984, 8.976, 8.992], [8.67, 9.593, 11.644], [3.644, 0.997, 6.602], [3.87, 9.921, 6.172], [9.304, 4.615, 6.163], [4.424, 3.166, 11.552], [1.226, 3.705, 5.411], [9.015, 5.838, 9.411], [8.741, 3.926, 11.624], [8.76, 9.914, 6.344], [3.258, 1.998, 5.355], [0.072, 10.15, 9.639], [10.072, 2.961, 15.554], [5.977, 2.138, 9.697], [6.498, 6.608, 12.594], [7.993, 9.168, 15.567], [2.073, 2.758, 8.278], [8.401, 8.585, 18.381], [3.253, 9.248, 24.058], [10.249, 1.249, 21.781], [5.23, 9.183, 18.247], [1.501, 8.134, 24.344], [1.591, 7.884, 22.151], [1.426, 0.101, 21.81], [1.54, 2.63, 22.223], [8.638, 4.232, 18.124], [8.45, 7.871, 22.192], [4.979, 2.627, 22.196], [10.295, 5.247, 19.996], [3.284, 1.211, 21.746], [3.236, 6.468, 21.706], [5.061, 0.094, 22.039], [10.252, 0.221, 25.447], [8.5, 4.319, 25.873], [4.999, 4.318, 25.88], [8.512, 5.422, 21.881], [8.503, 1.513, 25.822], [1.503, 9.573, 25.87], [4.955, 7.882, 22.185], [6.693, 7.815, 20.282], [1.47, 5.355, 21.921], [10.251, 9.249, 24.057], [8.5, 9.571, 25.873], [5.001, 6.761, 25.823], [3.253, 5.468, 25.449], [10.248, 1.471, 23.862], [3.253, 0.218, 25.449], [1.498, 6.763, 25.816], [8.476, 2.547, 22.237], [1.497, 1.514, 25.819], [1.574, 3.858, 20.498], [10.29, 6.576, 21.717], [10.381, 2.56, 20.287], [6.751, 0.219, 25.449], [3.254, 3.999, 24.058], [8.5, 2.883, 24.347], [3.234, 2.57, 20.251], [6.747, 4.0, 24.059], [3.253, 1.472, 23.867], [5.002, 9.57, 25.876], [0.043, 5.226, 17.837], [6.746, 6.722, 23.867], [1.182, 3.625, 18.366], [6.749, 9.25, 24.057], [3.254, 5.074, 20.127], [10.251, 6.721, 23.862], [8.5, 8.134, 24.346], [6.75, 5.468, 25.451], [1.571, 9.167, 20.348], [4.966, 5.342, 21.981], [8.403, 9.021, 20.383], [8.385, 0.699, 17.398], [5.047, 9.182, 20.51], [1.504, 4.321, 25.872], [3.252, 6.722, 23.865], [5.005, 1.512, 25.825], [6.591, 2.487, 20.195], [8.502, 6.76, 25.817], [4.93, 3.867, 20.501], [6.689, 6.488, 21.761], [10.252, 3.997, 24.057], [5.001, 8.132, 24.348], [1.503, 2.883, 24.345], [10.252, 5.469, 25.446], [7.021, 4.75, 14.745], [6.797, 1.194, 21.74], [3.363, 10.334, 20.242], [5.0, 2.882, 24.349], [6.75, 1.474, 23.865], [0.691, 0.728, 16.37], [5.561, 1.363, 17.891], [6.742, 10.335, 20.169], [10.187, 1.45, 18.129], [2.946, 7.644, 17.776], [2.267, 9.402, 13.364], [1.916, 9.232, 18.313], [3.298, 7.81, 20.135], [4.706, 4.268, 15.742], [6.616, 5.131, 20.112], [5.964, 0.183, 16.083], [2.216, 2.659, 15.18], [0.985, 8.864, 14.756], [5.52, 6.888, 15.664], [8.623, 0.057, 21.781], [1.267, 6.676, 18.356], [8.481, 8.247, 12.579], [1.417, 5.147, 16.151], [6.762, 2.534, 16.514], [7.824, 0.702, 15.406], [10.307, 0.026, 19.642], [8.391, 3.979, 20.298], [4.04, 0.248, 13.115], [6.658, 4.561, 16.824], [0.026, 5.143, 14.651], [9.413, 5.835, 16.172], [0.534, 1.098, 13.828], [8.816, 5.346, 12.539], [5.311, 5.706, 14.083], [5.12, 3.561, 18.309], [3.08, 3.557, 16.862], [0.552, 7.056, 13.94], [2.518, 8.075, 15.787], [10.27, 8.072, 20.377], [3.861, 9.811, 11.314], [6.851, 8.312, 17.144]]}, "structure_after_r2SCAN": {"cell_angstrom": [10.5, 10.5, 31.0], "elements": "O Si O Si O O O Si O O Si Si O O Si Si O Si O Si O O O O O O Si O O Si Si O Si O O O O O O O O O Si O Si Si Si Si O O O O O O O O Si Si O O O O Si Si O O Si O O O O Si O O Hf O Hf O O O O O O O Hf Hf O Hf O O O O O O O O O O O Hf O Hf O O O Hf Hf O Hf O Hf O O O O Hf O O O O O Hf Hf Hf O Hf O Hf O O O O O Hf Hf O Hf Hf Hf O Hf O Hf O O Po O Po Po O O O O O O O Po O O O O O O Po O Po Po Po Po O O O Po O Po O O O O Po", "tags": "100110101110011100010110001110011100100000011001011110001000101100111110121121111111111222122111222222212111222122212121222111112221211222211122111111111111111111111111111111111111", "positions_angstrom": [[5.844, 1.256, 12.285], [8.084, 5.656, 6.548], [2.458, 1.23, 7.744], [0.21, 1.417, 12.128], [4.008, 6.016, 9.848], [4.621, 7.228, 5.453], [2.457, 3.086, 9.778], [8.967, 0.831, 7.132], [3.956, 7.113, 12.156], [5.714, 8.112, 10.418], [2.834, 3.293, 11.327], [7.81, 8.662, 6.749], [7.625, 8.585, 8.382], [9.232, 0.422, 12.322], [3.035, 6.252, 11.131], [6.585, 9.172, 9.515], [8.011, 5.58, 8.176], [2.859, 3.557, 5.715], [8.404, 7.239, 6.221], [8.139, 6.742, 12.128], [5.014, 1.647, 7.19], [4.235, 1.141, 16.786], [9.882, 2.872, 12.144], [6.356, 9.006, 6.117], [0.539, 3.223, 7.912], [4.599, 8.04, 7.916], [5.915, 2.496, 11.259], [9.252, 4.388, 10.122], [8.231, 6.726, 10.509], [5.016, 5.669, 5.867], [3.93, 6.607, 8.342], [7.351, 9.949, 10.728], [1.227, 7.4, 9.152], [2.537, 4.851, 11.789], [9.648, 1.973, 6.183], [4.716, 5.544, 7.445], [0.656, 0.75, 10.67], [10.43, 6.488, 8.9], [6.643, 5.344, 5.783], [5.637, 10.237, 8.706], [2.336, 6.854, 8.1], [2.965, 3.714, 7.326], [6.07, 1.26, 8.337], [7.22, 3.444, 11.645], [4.806, 8.447, 11.724], [10.417, 3.417, 6.394], [4.815, 8.59, 6.387], [1.097, 1.634, 15.057], [9.85, 0.458, 8.426], [9.684, 9.132, 10.48], [5.366, 9.103, 13.137], [1.961, 2.248, 12.177], [1.76, 7.112, 10.662], [3.967, 4.629, 5.12], [7.546, 1.38, 7.69], [0.984, 8.976, 8.992], [8.668, 9.597, 11.622], [3.644, 0.997, 6.602], [3.87, 9.921, 6.172], [9.304, 4.615, 6.163], [4.464, 3.237, 11.517], [1.226, 3.705, 5.411], [9.024, 5.832, 9.401], [8.789, 3.931, 11.603], [8.76, 9.914, 6.344], [3.258, 1.998, 5.355], [0.077, 10.147, 9.614], [10.491, 2.711, 15.553], [6.001, 2.173, 9.673], [6.676, 6.564, 12.759], [8.992, 9.248, 15.638], [2.073, 2.758, 8.278], [8.635, 8.38, 18.316], [3.522, 8.803, 23.968], [10.505, 0.76, 21.699], [5.48, 8.679, 18.197], [1.77, 7.688, 24.254], [1.844, 7.408, 22.094], [1.724, -0.357, 21.884], [1.762, 2.201, 22.097], [8.848, 4.204, 17.911], [8.732, 7.376, 22.109], [5.247, 2.18, 22.109], [10.616, 4.662, 19.854], [3.553, 0.752, 21.679], [3.511, 6.024, 21.636], [5.327, -0.352, 21.909], [10.52, -0.225, 25.357], [8.769, 3.873, 25.783], [5.268, 3.872, 25.79], [8.794, 4.898, 21.706], [8.772, 1.067, 25.732], [1.772, 9.127, 25.78], [5.219, 7.43, 22.068], [6.997, 7.373, 20.21], [1.742, 4.89, 21.837], [10.519, 8.803, 23.967], [8.769, 9.125, 25.782], [5.27, 6.316, 25.733], [3.521, 5.023, 25.359], [10.517, 1.026, 23.772], [3.522, -0.228, 25.359], [1.767, 6.317, 25.726], [8.788, 2.136, 22.043], [1.766, 1.068, 25.729], [1.855, 3.42, 20.396], [10.541, 6.039, 21.639], [10.74, 1.966, 20.052], [7.02, -0.227, 25.359], [3.522, 3.553, 23.968], [8.768, 2.437, 24.257], [3.51, 2.082, 20.135], [7.016, 3.554, 23.969], [3.522, 1.026, 23.777], [5.27, 9.124, 25.786], [0.364, 4.714, 17.566], [7.015, 6.277, 23.777], [1.483, 3.069, 18.161], [7.018, 8.804, 23.967], [3.515, 4.624, 20.059], [10.52, 6.275, 23.772], [8.769, 7.688, 24.256], [7.018, 5.022, 25.361], [1.786, 8.69, 20.447], [5.238, 4.904, 21.913], [8.716, 8.599, 20.346], [9.359, 0.872, 17.756], [5.321, 8.713, 20.393], [1.773, 3.875, 25.782], [3.521, 6.276, 23.775], [5.273, 1.067, 25.735], [6.821, 2.033, 20.073], [8.771, 6.314, 25.726], [5.191, 3.449, 20.461], [6.978, 6.04, 21.671], [10.521, 3.551, 23.967], [5.27, 7.686, 24.258], [1.772, 2.437, 24.255], [10.521, 5.023, 25.356], [7.388, 4.548, 14.935], [7.052, 0.747, 21.658], [3.569, 9.865, 20.179], [5.269, 2.436, 24.259], [7.018, 1.028, 23.775], [1.074, 0.358, 16.091], [5.801, 1.073, 18.044], [7.031, 9.904, 20.082], [11.257, 0.739, 18.307], [3.068, 7.373, 17.689], [2.448, 9.416, 13.473], [1.912, 8.871, 18.329], [3.51, 7.364, 20.042], [5.021, 3.88, 15.654], [6.897, 4.648, 20.033], [6.88, -0.168, 16.554], [2.606, 2.244, 14.948], [1.103, 8.622, 14.663], [5.731, 6.645, 15.774], [8.839, -0.402, 21.804], [1.57, 6.154, 18.168], [8.597, 8.25, 12.584], [1.886, 4.75, 15.909], [7.145, 2.231, 16.818], [8.696, 0.717, 15.762], [10.585, -0.542, 19.913], [8.69, 3.526, 20.121], [4.082, 0.24, 13.024], [6.902, 4.273, 16.965], [0.527, 4.96, 14.403], [9.972, 5.64, 15.895], [0.581, 0.958, 13.687], [8.953, 5.326, 12.538], [5.654, 5.458, 14.199], [5.28, 3.194, 18.292], [3.389, 3.108, 16.665], [1.068, 6.775, 13.684], [2.614, 7.884, 15.796], [10.529, 7.478, 20.278], [3.883, 9.766, 11.256], [7.182, 8.313, 16.941]]}, "run_times": ["melt and quench of 2 cells with the learned potential PET-MAD, 64 runs (180 atoms): 2,282 to 5,614 s each on 4 vCPUs (AMD EPYC, Intel Xeon).", "r²SCAN relaxation, 125 runs (180 atoms): 620 to 2,383 s each on 16 vCPUs (AMD EPYC, Intel Xeon).", "HSE06 single point, 4 runs (180 atoms): 995 to 1,113 s each on 16 vCPUs (AMD EPYC)."]}